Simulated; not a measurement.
{"series": "added HF (3/2 for each (1×1) cell), on bare (110) faces of the class: compound semiconductor", "what_changes": "the material, and with it the slab's cell and thickness", "about": "These values are gathered from the members' own records, and the series may have further members that aren't given here. A pair of members is compared in the methods that have both. The methods disagree on it if two put it in opposite orders, each by more than any stated margin, and it's otherwise too close to tell if one is within that margin. Signs are counted likewise. A percentage is null where the mean size is within the margin. Agreement between methods doesn't show that they're right.", "quantities": [{"quantity": "the mean energy of HF(g) → HF(surface, split or whole), in eV", "methods_and_checks": ["r²SCAN+rVV10, on the lowest structures that a search on learned potentials and DFT's relaxations found. A mean or a change counts from the starting surface. RPBE, rev-vdW-DF2 and HSE06 are single points on the r²SCAN+rVV10 structures and lattice, and of those only rev-vdW-DF2 has dispersion. The cell keeps the untreated lattice, so a modified layer can be strained. Energies have no zero-point, thermal or spin–orbit terms, and none is a barrier. Against measurements, r²SCAN+rVV10 overbound atoms on metals by a mean 12% of their bonds (28% for halogens), where RPBE erred by 5%, and its shifts of levels were off by 38%. Both missed our marks. No binding energy was checked on a semiconductor."], "members": [{"member": "bare GaAs(110), at 6.7 per nm²", "note": "The added atoms lie on the surface, and break none of its back bonds. Still whole: 3 of the 9 HF.", "r²SCAN+rVV10": -0.92, "RPBE": -0.47, "rev-vdW-DF2": -0.73, "HSE06": -0.7}, {"member": "bare InP(110), at 6.1 per nm²", "note": "The added atoms lie on the surface, and break none of its back bonds. Still whole: 3 of the 9 HF.", "r²SCAN+rVV10": -1.08, "RPBE": -0.58, "rev-vdW-DF2": -0.89, "HSE06": -0.8}], "agreement": {"margin": 0.03, "all methods": {"on_each_member's_sign": {"agree": 2, "disagree": 0}, "on_each_pair's_order": {"agree": 1, "disagree": 0}}, "RPBE against r²SCAN+rVV10": {"on_each_member's_sign": {"agree": 2, "disagree": 0}, "on_each_pair's_order": {"agree": 1, "disagree": 0}, "mean_difference": 0.475, "mean_absolute_difference_as_percent_of_the_mean_size": 47.5, "mean_absolute_difference_in_changes_between_members_as_percent_of_their_mean_size": 31.3}, "rev-vdW-DF2 against r²SCAN+rVV10": {"on_each_member's_sign": {"agree": 2, "disagree": 0}, "on_each_pair's_order": {"agree": 1, "disagree": 0}, "mean_difference": 0.19, "mean_absolute_difference_as_percent_of_the_mean_size": 19.0, "mean_absolute_difference_in_changes_between_members_as_percent_of_their_mean_size": 0.0}, "HSE06 against r²SCAN+rVV10": {"on_each_member's_sign": {"agree": 2, "disagree": 0}, "on_each_pair's_order": {"agree": 1, "disagree": 0}, "mean_difference": 0.25, "mean_absolute_difference_as_percent_of_the_mean_size": 25.0, "mean_absolute_difference_in_changes_between_members_as_percent_of_their_mean_size": 37.5}}}, {"quantity": "the rise of the vacuum level over the slab's inside, in eV", "methods_and_checks": ["r²SCAN+rVV10, on the lowest structures that a search on learned potentials and DFT's relaxations found. A mean or a change counts from the starting surface. RPBE, rev-vdW-DF2 and HSE06 are single points on the r²SCAN+rVV10 structures and lattice, and of those only rev-vdW-DF2 has dispersion. The cell keeps the untreated lattice, so a modified layer can be strained. Energies have no zero-point, thermal or spin–orbit terms, and none is a barrier. Against measurements, r²SCAN+rVV10 overbound atoms on metals by a mean 12% of their bonds (28% for halogens), where RPBE erred by 5%, and its shifts of levels were off by 38%. Both missed our marks. No binding energy was checked on a semiconductor."], "members": [{"member": "bare GaAs(110), at 6.7 per nm²", "r²SCAN+rVV10": 1.51, "RPBE": 1.55, "rev-vdW-DF2": 1.56, "HSE06": 1.6}, {"member": "bare InP(110), at 6.1 per nm²", "r²SCAN+rVV10": 0.43, "RPBE": 0.48, "rev-vdW-DF2": 0.53, "HSE06": 0.51}], "agreement": {"margin": 0.03, "all methods": {"on_each_member's_sign": {"agree": 2, "disagree": 0}, "on_each_pair's_order": {"agree": 1, "disagree": 0}}, "RPBE against r²SCAN+rVV10": {"on_each_member's_sign": {"agree": 2, "disagree": 0}, "on_each_pair's_order": {"agree": 1, "disagree": 0}, "mean_difference": 0.045, "mean_absolute_difference_as_percent_of_the_mean_size": 4.6, "mean_absolute_difference_in_changes_between_members_as_percent_of_their_mean_size": 0.9}, "rev-vdW-DF2 against r²SCAN+rVV10": {"on_each_member's_sign": {"agree": 2, "disagree": 0}, "on_each_pair's_order": {"agree": 1, "disagree": 0}, "mean_difference": 0.075, "mean_absolute_difference_as_percent_of_the_mean_size": 7.7, "mean_absolute_difference_in_changes_between_members_as_percent_of_their_mean_size": 4.6}, "HSE06 against r²SCAN+rVV10": {"on_each_member's_sign": {"agree": 2, "disagree": 0}, "on_each_pair's_order": {"agree": 1, "disagree": 0}, "mean_difference": 0.085, "mean_absolute_difference_as_percent_of_the_mean_size": 8.8, "mean_absolute_difference_in_changes_between_members_as_percent_of_their_mean_size": 0.9}}}]}